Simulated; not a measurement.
{"formula": "Ni3TeO6", "space_group": "R3", "property": "the elastic constants, and the bulk, shear and Young's moduli, in a hybrid", "method": {"name": "small strains in a hybrid, starting from the crystal as relaxed in r²SCANh", "program": "dft", "run_in": "r²SCANh", "as_run": ["The DFT code strained the relaxed crystal in r²SCANh. Its stresses aren't corrected for its coarse k-mesh, since we make no such correction for a magnetic insulator."], "in_general": "The crystal is strained slightly along each independent direction, in the hybrid that relaxed it and its own magnetic order. Each cell's atoms are relaxed on a coarse k-mesh, and r²SCAN's change of stress on a fine one corrects for that, except in a magnetic or correlated insulator, or where a strain nearly closes r²SCAN's gap. The moduli are Hill's means at 0 K. The DFT code relaxes the crystal and each strained cell's atoms, and gives the stresses. Our own scripts combine them and fit the constants."}, "notes": ["The DFT code strained the relaxed crystal in r²SCANh. Its stresses aren't corrected for its coarse k-mesh, since we make no such correction for a magnetic insulator."], "values": {"bulk_modulus_in_GPa": 190, "shear_modulus_in_GPa": 90, "Young's_modulus_in_GPa": 233}, "structure": {"cell": {"a": 5.091, "c": 13.743}, "sites": [["Ni", "3a", 0, 0, 0], ["Ni", "3a", 0, 0, 0.2022], ["Ni", "3a", 0, 0, 0.4934], ["Te", "3a", 0, 0, 0.6938], ["O", "9b", 0.0306, 0.6915, 0.7639], ["O", "9b", 0.0406, 0.3704, 0.2694]], "relaxed_in": "r²SCANh", "starting_structure": "a measured one from the Crystallography Open Database"}, "notes_on_the_results": {"notes": ["Elastic constants in GPa (atoms relaxed under strains of about 1%, x along a and y in the plane of a and b): C₁₁ = 325, C₁₂ = 144, C₁₃ = 123, C₃₃ = 285, C₄₄ = 89.4, C₁₄ = 3.6, C₁₅ = 0.3.", "A polycrystal, by Hill's mean: bulk modulus 190 GPa, shear modulus 90.0 GPa, Young's modulus 233 GPa, Poisson's ratio 0.30."]}, "run_times": {"this_calculation": ["r²SCANh relaxation in a fixed cell for the elastic constants, 5 runs (20 atoms, 32 k-points, spin-polarised): from 34 s (3 steps) to 89 s (4 steps) on 16 vCPUs (AMD EPYC), summing to 5.2 min."]}}